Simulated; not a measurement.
{"formula": "CdAlSbS", "space_group": "R3m", "property": "point defect", "of": {"defect": "F on S's site"}, "method": {"name": "r²SCAN+rVV10 supercell at one k-point, searched from several starting structures in PBEsol, corrected for its size, and set against HSE06's band edges", "program": "VASP 6.6.1, with our DFT code for the band edges and the permittivity, and pydefect 0.10.1 for the correction"}, "notes": ["Charges from +1 to −1 were calculated, in a supercell of 48 atoms whose images lie 11.2 Å apart. There, at one mean-value k-point, away from Γ, VASP relaxed twelve defect structures with PBEsol, and then, with r²SCAN+rVV10, the best at each charge that the defect held. A relaxation stops, often at its first step in the second functional, once it is predicted to gain under 4 meV more in the first or 8 meV in the second, and that gain is counted. One that runs out of steps may have up to 50 meV left. The size correction (after Kumagai and Oba) uses a static permittivity of 10.4 to 10.7 by axis.", "F₂ is taken as no richer than at 1000 K and 1 bar, and all else is at 0 K.", "Only the nearest neighbours are listed, so longer bonds may be left out.", "The remaining notes are on the crystal's structure and ground state.", "Without spin–orbit coupling, a narrow gap in r²SCAN+rVV10 of a compound of Sb, Te, Hg or Tl can be too wide as well as too narrow.", "With spin–orbit coupling a gap in r²SCAN+rVV10 is usually too narrow, so it needn't be nearer the real one than the gap without."], "caution": "Some of these results are doubtful; see the notes after them.", "structure": {"cell": {"a": 4.267, "c": 20.548}, "sites": [["Cd", "3a", 0, 0, 0], ["Al", "3a", 0, 0, 0.4883], ["Sb", "3a", 0, 0, 0.8657], ["S", "3a", 0, 0, 0.3769]], "relaxed_in": "r²SCAN+rVV10", "starting_structure": "a calculated one, made by putting other elements into a structure from the Materials Project or the Crystallography Open Database and relaxing it with the learned potential PET-OMat"}, "values": {"host_band_gap_eV": 1.05, "stable_charges": [1, -1], "transition_levels": [{"charges": "+1/-1", "above_valence_band_eV": 0.76, "below_conduction_band_eV": 0.28}], "formation_energy_with_fermi_level_at_valence_band_top_eV": {"+1": 1.19, "-1": 2.72}, "formation_energy_with_fermi_level_in_mid_gap_eV": 1.71, "growth_for_these_energies": {"favours_the_defect": "most", "chemical_potentials_from_elements_at_0_K_eV": {"F": -5.11, "S": -1.89}, "in_equilibrium_with": ["the phases into which the crystal would decompose, in its place", "elemental Cd", "solid Al₂S₃ from the Materials Project", "solid AlSb from the Materials Project", "solid CdSb from the Materials Project", "solid AlF₃ from the Materials Project"]}}, "ground_state": {"method": "r²SCAN+rVV10", "program": "our DFT code", "energy_above_hull_meV_per_atom": 36, "magnetic_order": "none"}, "notes_on_the_results": {"notes": ["Aligned by the mean electrostatic potential, HSE06's valence-band top lies 0.22 eV below r²SCAN+rVV10's, and its conduction-band bottom 0.21 eV above r²SCAN+rVV10's, whose gap is 0.62 eV with the supercell's settings. These values leave out spin–orbit coupling, which narrows the ground state's gap by 0.20 eV. Unless it is said below, a deep level stays put while those edges move, so its depth changes by that edge's shift.", "The level (+1/−1) takes more than one electron at once (negative U), and there the charge 0 lies 0.26 eV higher by a hydrogen-like estimate.", "At a charge of +1, it has 1 Al at 1.74 Å and 1 Cd at 2.66 Å, where S had 1 Al at 2.29 Å and 3 Cd at 2.62 Å (of which 2 Cd are now 3.51 to 3.55 Å away), and lies 0.6 Å off the site. At a charge of −1, it has 1 Al at 1.75 Å and 1 Cd at 2.35 Å, where S had 1 Al at 2.29 Å and 3 Cd at 2.62 Å (of which 2 Cd are now 3.02 to 3.16 Å away), and lies 1.2 Å off the site, and one Cd atom has moved 0.9 Å towards the defect's site.", "These energies put the crystal 36 meV per atom above its competing phases of other formulas, so it is taken as level with them, which narrows the chemical potentials' range or fixes them."], "on_the_method": {"known_error": "Twenty donors' levels were 0.15 eV from measured ones on average, but the seven deeper than 0.1 eV were 0.4 off and the worst 1.4; formation energies were 0.5 eV off for Schottky and Frenkel pairs, nearly all in halides, and a like calculation of neutral oxygen vacancies was 0.8 eV off."}}, "run_times": {"this_property": ["Our DFT code, r²SCAN single point, 2 runs (4 atoms): 5 s (108 k-points) and 8 s (392 k-points) on 4 vCPUs.", "Our DFT code, r²SCAN single point with band energies, 4 runs (4 atoms, 242 k-points): from 4 s (bands at 12 k-points) to 12 s (bands at 150 k-points) on 4 vCPUs, summing to 28 s.", "Our DFT code, HSE06 single point with band energies (4 atoms, 196 k-points, bands at 1 k-point): 20 s on 16 vCPUs (AMD EPYC 9R45).", "Our DFT code, r²SCAN single point with band energies (4 atoms, 196 k-points, bands at 4 k-points): 3 s on 4 vCPUs (Intel Xeon 6975P-C).", "Our DFT code, r²SCAN DFPT Γ-point phonons, permittivity and Born charges with their ground state (4 atoms, 392 k-points, further k-points of its own for the field's response): 3.9 min on 4 vCPUs (Intel Xeon Platinum 8259CL).", "pydefect, finite-size charge corrections, 11 runs: 3 to 4 s each on 4 vCPUs (AMD EPYC), summing to 35 s.", "Its runs, timed or not, include those on the perfect crystal, and any on an element, but not those behind its hull of competing phases."]}}